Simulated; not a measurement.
{"formula": "C22H20CuN4O6", "space_group": "P-1", "property": "surface energy and band edges", "of": {"face": "(1 1 0)", "termination": "H (out of C2H), with 2 H (out of C2H3) at 0.59 Å, C (out of CH2) at 0.74 Å, H (out of OH2) at 1.64 Å, OH (out of OH2) at 1.93 Å, C at 2.10 Å, C at 2.34 Å, H at 2.43 Å, O at 2.59 Å, 2 H (out of CH2) at 2.70 Å, C2H (out of C2H3) at 2.98 Å, C2H at 3.18 Å, 2 C (out of C2H) at 3.52 Å and CN at 3.68 Å beneath it as cut"}, "method": {"name": "r²SCAN+rVV10 on a slab, with HSE06 for the band edges that are marked so", "program": "dft", "known_error": "Magnets with a gap are untested, and on ten faces of other crystals ionisation energies were on average 0.8 eV too low in r²SCAN and 0.4 eV off in HSE06, and up to 1.7 and 1.1 too low."}, "notes": ["The slab was started in the crystal's magnetic order, and no other was tried at the face.", "Layers, chains or molecules can stay where the learned potential left them, with forces under the limit, so the outer atoms' moves are unsure.", "The moments are sizes, for each element's outermost atoms, however deep those lie. Each is within a sphere whose radius is about 0.4 of its atom's shortest bond, so a change in that bond at the face changes the value by that alone.", "The cut isn't flat, but goes round some atoms.", "The cut breaks no bond between nearest neighbours.", "The slab's atoms weren't shaken in DFT, so any distortion that orders the orbitals at the face may have been missed. In our tests with a U on six faces whose ions have a choice of orbitals, shaking lowered two surface energies, by 12 and 23%.", "The slab is bare and stoichiometric. A learned potential (PET-OMat) chose its cut and starting positions, from which r²SCAN+rVV10 relaxed it, with its middle held. A reconstruction may have been missed.", "The remaining notes are on the crystal's structure and ground state.", "r²SCAN binds monovalent Cu in oxides too weakly against divalent Cu and the metal, by about 0.1 eV for each Cu atom in our test against measurement. So it makes Cu₂O unstable against CuO and Cu, though the real one is stable.", "Without a U, the gap in r²SCAN+rVV10 of a compound with moments on an open d shell can be several times too narrow.", "r²SCAN+rVV10 can choose the wrong magnetic order, or give one to a crystal that really has none."], "caution": "Some of these results are doubtful; see the notes after them.", "structure": {"cell": {"a": 5.247, "b": 9.942, "c": 10.73, "alpha": 66.53, "beta": 75.11, "gamma": 87.49}, "sites": [["N", "2i", 0.1979, 0.8034, 0.5763], ["N", "2i", 0.2176, 0.8346, 0.9821], ["H", "2i", 0.0209, 0.8129, 0.8472], ["H", "2i", 0.2034, 0.5802, 0.854], ["H", "2i", 0.2413, 0.5445, 0.3441], ["H", "2i", 0.2474, 0.0983, 0.3129], ["H", "2i", 0.3005, 0.4594, 0.5147], ["H", "2i", 0.3402, 0.3821, 0.8762], ["H", "2i", 0.4466, 0.8416, 0.1111], ["H", "2i", 0.502, 0.0271, 0.3979], ["H", "2i", 0.4922, 0.4186, 0.3749], ["H", "2i", 0.4732, 0.9862, 0.2555], ["Cu", "1a", 0, 0, 0], ["C", "2i", -0.0017, 0.7968, 0.4149], ["C", "2i", 0.0668, 0.165, 0.7203], ["C", "2i", 0.1016, 0.3213, 0.4613], ["C", "2i", 0.1576, 0.7625, 0.9101], ["C", "2i", 0.1872, 0.8704, 0.4453], ["C", "2i", 0.2645, 0.6319, 0.9142], ["C", "2i", 0.2943, 0.4442, 0.4206], ["C", "2i", 0.3635, 0.0032, 0.3484], ["C", "2i", 0.3989, 0.7812, 0.0546], ["C", "2i", 0.4451, 0.5711, 0.9942], ["C", "2i", 0.483, 0.3477, 0.938], ["O", "2i", 0.0114, 0.6801, 0.6368], ["O", "2i", 0.0573, 0.9551, 0.1808], ["O", "2i", 0.2238, 0.2426, 0.7363]], "relaxed_in": "r²SCAN+rVV10", "starting_structure": "a measured one from the Crystallography Open Database", "slab": {"atoms": 265, "thickness_A": 21.5, "surface_cell": {"a": 10.73, "b": 11.04, "gamma": 103.7}}}, "values": {"surface_energy_J_per_m2": null, "ionisation_energy_eV": 5.23, "electron_affinity_eV": 3.48, "ionisation_energy_hse06_eV": 6.45, "electron_affinity_hse06_eV": 3.13, "gap_at_face_eV": 1.75, "tensile_surface_stress_averaged_over_directions_N_per_m": -0.1, "outer_atoms_move_out_from_slab_middle_A": {"H": -0.37}, "moment_within_spheres_of_topmost_atoms_μB": {"Cu": 0.64}, "their_moment_within_spheres_in_the_crystal_μB": {"Cu": 0.63}}, "ground_state": {"method": "r²SCAN+rVV10", "program": "dft", "energy_above_hull_meV_per_atom": 260, "magnetic_order": "ferromagnetic", "kind_of_order_is_decided_in_this_method": false}, "notes_on_the_results": {"notes": ["Those differ slightly, which adds to the error of any difference between the runs, and can by itself fail a check.", "Relaxed in a learned potential, the crystal would itself distort in this face's cell. That may have lowered the surface energy by up to 0.03 J/m², so it isn't given as a value. The slab's free planes may have distorted too, so its other values are less sure.", "Relaxing moves H atoms by up to 2.3 Å, so the values are of a face that has rearranged, and may no longer end as it was cut.", "The remaining notes are on the crystal's structure and ground state.", "Its volume ends 5% smaller and its cell's a ends 9% shorter than in the measured structure from which it began. The calculation leaves out thermal and zero-point expansion.", "The magnetic order is undecided, since the lowest states are too close to rank with confidence."]}, "run_times": {"this_property": ["The learned potential PET-OMat, first guess at the structure, which DFT may not use (53 atoms): 36 s on 4 vCPUs (AMD EPYC).", "The learned potential PET-OMat, screening and relaxations of candidate slabs, 6 runs: from 8 s (at most 96 atoms) to 25 min (at most 200 atoms, 13 faces) on 16 vCPUs (AMD EPYC), summing to 44 min.", "r²SCAN+rVV10 relaxation in a fixed cell, 4 runs (spin-polarised, cell with vacuum): from 2.8 min (106 atoms, 8 k-points, 18 steps) to 13 min (265 atoms, 4 k-points, 20 steps) on 16 vCPUs (AMD EPYC), summing to 27 min.", "r²SCAN+rVV10 single point, 9 runs (spin-polarised): from 18 s (53 atoms, 24 k-points) to 2.5 min (265 atoms, 4 k-points, cell with vacuum) on 16 vCPUs (AMD EPYC), summing to 10 min.", "r²SCAN+rVV10 single point with band energies, 3 runs (spin-polarised): from 14 s (53 atoms, 16 k-points, bands at 1 k-point) to 5.0 min (265 atoms, 4 k-points, bands at 14 k-points, cell with vacuum) on 16 vCPUs (AMD EPYC), summing to 8.2 min.", "HSE06 single point with band energies (53 atoms, 16 k-points, bands at 1 k-point, spin-polarised): 57 s on 16 vCPUs (AMD EPYC).", "HSE06 single point, 2 runs (spin-polarised, cell with vacuum): 4.1 min (106 atoms, 6 k-points) and 11 min (159 atoms, 4 k-points) on 16 vCPUs (AMD EPYC).", "r²SCAN+rVV10 relaxation in a fixed cell (159 atoms, 4 k-points, spin-polarised, cell with vacuum, 24 steps): 77 min on 16 vCPUs (AMD EPYC).", "r²SCAN+rVV10 relaxation in a fixed cell (265 atoms, 6 k-points, spin-polarised, cell with vacuum, 32 steps): 2.8 h on 32 vCPUs (AMD EPYC).", "r²SCAN+rVV10 single point (159 atoms, 9 k-points, spin-polarised, cell with vacuum): 11 min on 16 vCPUs (AMD EPYC).", "r²SCAN+rVV10 single point (265 atoms, 9 k-points, spin-polarised, cell with vacuum): 12 min on 32 vCPUs (AMD EPYC).", "r²SCAN+rVV10 single point with band energies (265 atoms, 9 k-points, bands at 14 k-points, spin-polarised, cell with vacuum): 22 min on 32 vCPUs (AMD EPYC).", "Together these used 159 vCPU-hours.", "These runs were for 3 cuts of its faces together."]}}